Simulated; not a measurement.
{"formula": "CaLa2YBi4", "space_group": "P2/m", "property": "electric field gradients and quadrupole couplings", "method": {"name": "r²SCAN+rVV10", "program": "dft", "known_error": "In our tests on 74 crystals, 83 quadrupole couplings of various elements lay typically 10% from the measured ones, and within 25% four times in five, though small ones can be far off."}, "notes": ["The gradients are for atoms at rest. Vzz is the tensor's principal value of largest size. A coupling is the size of eQVzz/h, for the isotope's tabulated quadrupole moment Q (Stone, IAEA, INDC(NDS)-0833, 2021, and for Bi arXiv:2503.19488). A site's number counts its element's sites in the structure's order. The gradients are calculated with harder PAW data than usual, which can change the gradients at elements other than Bi by about a tenth.", "Spin–orbit coupling is left out, which can move the gradients at and beside Bi. In our tests it moved some heavy elements' by next to nothing, and Bi's in Bi₂Se₃ by over half."], "structure": {"cell": {"a": 7.872, "b": 4.618, "c": 8.032, "beta": 109.72}, "sites": [["Ca", "1a", 0, 0, 0], ["La", "1e", 0.5, 0.5, 0], ["La", "1g", 0.5, 0, 0.5], ["Y", "1f", 0, 0.5, 0.5], ["Bi", "2m", 0.2391, 0, 0.7428], ["Bi", "2n", 0.2417, 0.5, 0.2515]], "relaxed_in": "r²SCAN+rVV10", "starting_structure": "a calculated one from the Alexandria database"}, "values": {"sites": {"Ca": {"Vzz_1e21_V_per_m2": 0.06, "asymmetry": 0.63, "isotope": "43Ca", "quadrupole_coupling_size_MHz": 0.058, "highest_NQR_line_MHz": 0.012}, "La1": {"Vzz_1e21_V_per_m2": 0.95, "asymmetry": 0.38, "isotope": "139La", "quadrupole_coupling_size_MHz": 4.75, "highest_NQR_line_MHz": 1.0}, "La2": {"Vzz_1e21_V_per_m2": 1.09, "asymmetry": 0.18, "isotope": "139La", "quadrupole_coupling_size_MHz": 5.44, "highest_NQR_line_MHz": 1.16}, "Y": {"Vzz_1e21_V_per_m2": -0.41, "asymmetry": 0.22}, "Bi1": {"Vzz_1e21_V_per_m2": 2.81, "asymmetry": 0.56, "Vzz_axis": "at 60° to its shortest bond (to Y)", "isotope": "209Bi", "quadrupole_coupling_size_MHz": 28.6, "highest_NQR_line_MHz": 4.65}, "Bi2": {"Vzz_1e21_V_per_m2": 4.81, "asymmetry": 0.59, "Vzz_axis": "at 65° to its shortest bond (to Y)", "isotope": "209Bi", "quadrupole_coupling_size_MHz": 49.1, "highest_NQR_line_MHz": 7.95}}}, "ground_state": {"method": "r²SCAN+rVV10", "program": "dft", "energy_above_hull_meV_per_atom": 55, "magnetic_order": "none"}, "notes_on_the_results": {"notes": ["By Löwdin's projections, Bi1's p orbital along the axis of Vzz holds 1.29 electrons, and the two across it 1.31 each on average; Bi2's p orbital along the axis of Vzz holds 1.29 electrons, and the two across it 1.31 each on average. These counts move charge from anions to cations, so they compare only between sites with like neighbours, and to about 0.03 electron. In our tests an imbalance of under 0.2 electron followed the gradient poorly.", "At Ca, La1, La2 and Y, a coarser mesh of k-points may change the gradient by up to a quarter, or by 0.04 × 10²¹ V/m² where it is small."]}, "run_times": {"this_property": ["r²SCAN+rVV10 single point with electric field gradients, 2 runs (8 atoms, 800 eV cutoff): 38 s (686 k-points) and 1.8 min (1,458 k-points) on 16 vCPUs (AMD EPYC).", "r²SCAN+rVV10 single point (8 atoms, 336 k-points): 13 s on 16 vCPUs (AMD EPYC).", "Together these used 42 vCPU-minutes."]}}